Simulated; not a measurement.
{"stack_from_the_bottom_up": "Cu(111) | 4 atomic planes of Ta(110) | Cu(111)", "subject": "The electrical resistance and the adhesion of a thin crystalline layer between two conductors, as at the floor of a via in a chip's wiring.", "series": ["Conductors on both sides of 4 atomic planes of Ta(110) (what changes is the conductor, and with it the match of the lattices)", "Cu(111) | 4 atomic planes of Ta(110) | another conductor (what changes is that conductor, and with it the match of the lattices)", "Films of Ta(110) between two crystals of Cu(111) (what changes is the film's thickness)", "Liners between two crystals of Cu(111) (what changes is the liner, which is one sheet, a film of about 1 nm, or a few such films)"], "method": {"structure": "Plane-wave PAW r²SCAN in our DFT code, at 0 K, with a smooth cutoff centred on 450 eV and no spin–orbit coupling. The slab has 180 atoms and 77 Å², with vacuum beyond it and a dipole correction. Its crystals share one plane lattice, at which each bulk was relaxed along the normal. Each lead's outer planes keep that bulk's spacing, and the upper ones move as one block. The rest was relaxed with 10 k-points in the plane and 0.2 eV of Gaussian smearing, without spin.", "search": "The learned potentials PET-MAD-XS and PET-MAD proposed forms, in 360 relaxations and short anneals. Those varied each crystal's translation and twin, and the number of each lead's atoms at its face (by whole formula units), which come from or go to its bulk. 2 of 2 independent searches ended within 0.01 J/m² of PET-MAD's lowest. r²SCAN relaxed 6 forms, and the lowest that kept both leads' crystals whole is given. The faces, their terminations and orientation, and the repeat were chosen, and not searched. The interfaces were kept sharp, so mixing and reaction weren't tried.", "resistance": "Landauer transmission at zero bias between two semi-infinite perfect crystals, from plane-wave PAW DFT in our DFT code, in r²SCAN, PBEsol and LAK (the meta-GGA of Lebeda, Aschebrock and Kümmel), all on one structure. The junction's potential comes from a slab of 320 atoms, with about 15 Å or more of each crystal, k-points that span 38 Å or more, a Gaussian smearing of 0.1 eV and no search for lower electronic states. Each crystal's potential comes from a bulk run of its own. The plane waves fade out smoothly around 450 eV in r²SCAN, 360 eV in PBEsol and 570 eV in LAK. The conductance per area, G, is averaged over the electrons' energies at 300 K, with the atoms at rest, and is summed over 74 inequivalent k-points in r²SCAN, on a fixed mesh of 12×12. With G₁ and G₂ the perfect crystals' ballistic conductances, the specific resistance is 1/G − (1/G₁ + 1/G₂)/2, a formula that takes the arriving electrons' directions to be randomised. 1 fΩ m² is 10⁻¹⁵ Ω m².", "adhesion": "The work of adhesion parts two materials. A bare lead is left with a perfect, pure face, for which any atoms come from or go to its bulk, and a film stays on its other side. The stack has the same layers from both ends, so only its upper side was parted. Each half keeps the stack's plane lattice, and was shaken and relaxed by r²SCAN, with no search for reconstructions. The energies are single points with 22 k-points and 0.15 eV of smearing, extrapolated to none, each with a search for lower electronic states, which tries other magnetic orders in r²SCAN only. PBEsol and RPBE use r²SCAN's structures, scaled evenly to their own mean volume of the two leads."}, "checks_and_errors": {"resistance": "This method missed its lab check. On sharp joins of 27 pairs of elemental metals, the main method differed from the resistances measured in cold, mostly sputtered multilayers by a factor of 1.8 on average, with 16 too high, and several off by over threefold. A magnet counted by a quarter of the sum of its two spins' resistances. Without the 4 pairs that mix most in those samples the mean factor was 1.6. Where two pairs' measurements differ by over 75%, it ordered them rightly 83% of the time. Through a layer of h-BN it was many orders of magnitude under the one measurement, whose transferred sheet may not have been in clean contact. We found no usable measurement for a conducting liner, a residue or a compound's join. As a second code, SIESTA with TBtrans repeated 88 of our smaller junctions in PBEsol, on the same structures and by the same formula. Of those, 53 had a liner or residue, and 81 were drawn at random. It gave no result on 2 more. It hadn't finished 2 more. Our DFT code's whole resistance differed from SIESTA's by a median 1.9%, and by at most 17%.", "adhesion": "Works of adhesion missed our lab check, on 12 similar pairs, nearly all with Cu. Clean cells at 0 K differed from the measurements, most of which were made hot, by 99% of their size on average (10 too high).", "our_tests_of_these_stacks": "In 12 stacks, longer leads with refined k-points moved the resistance by under 4%, but by 9% through graphene. In eight, denser k-points moved the work by under 1%. Relaxing 4 Å more of each lead moved the work by up to 3%, and the resistance by up to 4% in six joins and by 5, 9 and 21% through three crystalline films. In 11 such stacks drawn at random, a search of twice the effort from another seed found a form over 0.01 J/m² lower once, by 0.08 J/m². The match matters more: Mo(001) | TiN(001) | Mo(001) had about three times the resistance and twice the adhesion with Mo[100] along TiN[110], atom for atom, as with their cube axes aligned, at 8:9 cells.", "limits": "The film has no vacancies or grain boundaries, and its atoms are at rest, so it lacks a real film's own resistivity, and its resistance needn't rise with its thickness. A real liner is often amorphous, off its formula or oxidised. A small repeat has no widely spaced misfit dislocations, and fixes the crystals' orientation and strain."}, "layers_in_r²SCAN": {"lower Cu": {"crystal": "fcc", "surface_cells": 14, "principal_strains_in_the_plane_percent": [0.9, -1.0], "strain_along_the_normal_percent": 0.0}, "Ta": {"crystal": "bcc", "surface_cells": 10, "principal_strains_in_the_plane_percent": [2.1, -1.8], "height_from_its_lowest_atom_to_its_highest_A": 7.04, "mean_and_largest_distance_of_an_atom_from_its_crystal's_site_A": [0.04, 0.1], "least_angle_between_its_closest_rows_and_those_of_the_crystal_below_deg": 9}, "upper Cu": {"crystal": "fcc", "surface_cells": 14, "principal_strains_in_the_plane_percent": [0.9, -1.0], "strain_along_the_normal_percent": 0.0, "least_angle_between_its_closest_rows_and_those_of_the_crystal_below_deg": 9, "orientation": "the lower lead's, turned by 180° about the normal"}, "atoms_added_to_the_lower_and_the_upper_lead's_perfect_face": [0, 0]}, "resistance": {"by_method": {"r²SCAN": {"specific_resistance_fOhm_m2": 1.41, "conductance_per_fOhm_m2": 0.4347, "perfect_crystal's_ballistic_conductance_per_fOhm_m2": 1.12, "percent_of_channels_reflected": 61.1, "change_in_the_resistance_on_every_other_k_point_percent": 1.5}, "PBEsol": {"specific_resistance_fOhm_m2": 1.27, "conductance_per_fOhm_m2": 0.461, "perfect_crystal's_ballistic_conductance_per_fOhm_m2": 1.12, "percent_of_channels_reflected": 58.7, "change_in_the_resistance_on_every_other_k_point_percent": -2.2}, "LAK": {"specific_resistance_fOhm_m2": 1.63, "conductance_per_fOhm_m2": 0.3962, "perfect_crystal's_ballistic_conductance_per_fOhm_m2": 1.12, "percent_of_channels_reflected": 64.5, "change_in_the_resistance_on_every_other_k_point_percent": -1.3}}, "range_across_methods_as_percent_of_their_mean": 24.8, "what_it_adds_to_a_via_of_10_by_10_nm_in_r²SCAN_ohm": 14.1}, "adhesion": {"Ta | upper Cu": {"work_of_adhesion_J_m2": {"r²SCAN": 3.49, "PBEsol": 3.61, "RPBE": 2.76}, "work_functions_of_the_parted_faces_in_r²SCAN_eV": {"lower half": 4.84, "upper half": 4.85}}}, "bonds_and_charges_in_r²SCAN": {"lower Cu | Ta": {"spacing_of_the_two_first_layers_A": 2.32, "their_ranges_of_heights_A": [0.4, 0.11], "pairs_of_the_two_materials": {"Cu-Ta": {"shortest_A": 2.52, "within_3.32_A": {"per_nm2": 45.2, "mean_A": 2.85}}}, "atoms_at_the_interface": {"lower Cu": {"Cu": {"atoms": 14, "mean_bader_charge_e": -0.21}}, "Ta": {"Ta": {"atoms": 10, "mean_bader_charge_e": 0.23}}}}, "Ta | upper Cu": {"spacing_of_the_two_first_layers_A": 2.32, "their_ranges_of_heights_A": [0.12, 0.42], "pairs_of_the_two_materials": {"Ta-Cu": {"shortest_A": 2.52, "within_3.32_A": {"per_nm2": 43.9, "mean_A": 2.85}}}, "atoms_at_the_interface": {"Ta": {"Ta": {"atoms": 10, "mean_bader_charge_e": 0.23}}, "upper Cu": {"Cu": {"atoms": 14, "mean_bader_charge_e": -0.21}}}}, "the leads' deeper relaxed planes": {"lower Cu": {"Cu": {"atoms": 28, "mean_bader_charge_e": 0.0}}, "upper Cu": {"Cu": {"atoms": 28, "mean_bader_charge_e": 0.0}}}, "net_bader_charge_e_per_nm2": {"lower Cu": -3.9, "Ta": 7.8, "upper Cu": -3.9}}, "structure": {"about": "The relaxed slab. Its first 28 atoms and its next 28 are perfect crystal, which the lower and the upper lead continue.", "cell_A": [[8.7011, 0.0, 0.0], [2.3078, 8.8977, 0.0], [0.0, 0.0, 42.0]], "atoms_A": [["Cu", 5.937, 5.156, 8.565], ["Cu", 5.975, 7.699, 8.565], ["Cu", 3.705, 1.343, 8.565], ["Cu", 3.743, 3.885, 8.565], ["Cu", 3.781, 6.427, 8.565], ["Cu", 1.511, 0.072, 8.565], ["Cu", 1.549, 2.614, 8.565], ["Cu", 1.587, 5.156, 8.565], ["Cu", 10.326, 7.699, 8.565], ["Cu", 8.056, 1.343, 8.565], ["Cu", 8.093, 3.885, 8.565], ["Cu", 8.131, 6.427, 8.565], ["Cu", 5.861, 0.072, 8.565], ["Cu", 5.899, 2.614, 8.565], ["Cu", 5.246, 6.445, 6.5], ["Cu", 2.976, 0.09, 6.5], ["Cu", 3.014, 2.632, 6.5], ["Cu", 3.052, 5.174, 6.5], ["Cu", 3.09, 7.716, 6.5], ["Cu", 0.82, 1.361, 6.5], ["Cu", 9.559, 3.903, 6.5], ["Cu", 9.597, 6.445, 6.5], ["Cu", 7.327, 0.09, 6.5], ["Cu", 7.365, 2.632, 6.5], ["Cu", 7.402, 5.174, 6.5], ["Cu", 7.44, 7.716, 6.5], ["Cu", 5.17, 1.361, 6.5], ["Cu", 5.208, 3.903, 6.5], ["Cu", 2.144, 2.669, 32.552], ["Cu", 2.106, 0.127, 32.552], ["Cu", 4.376, 6.483, 32.552], ["Cu", 4.338, 3.94, 32.552], ["Cu", 4.301, 1.398, 32.552], ["Cu", 6.571, 7.754, 32.552], ["Cu", 6.533, 5.212, 32.552], ["Cu", 6.495, 2.669, 32.552], ["Cu", 6.457, 0.127, 32.552], ["Cu", 8.727, 6.483, 32.552], ["Cu", 8.689, 3.94, 32.552], ["Cu", 8.651, 1.398, 32.552], ["Cu", 2.22, 7.754, 32.552], ["Cu", 2.182, 5.212, 32.552], ["Cu", 1.453, 3.958, 34.618], ["Cu", 1.415, 1.416, 34.618], ["Cu", 3.685, 7.772, 34.618], ["Cu", 3.647, 5.23, 34.618], ["Cu", 3.61, 2.687, 34.618], ["Cu", 3.572, 0.145, 34.618], ["Cu", 5.842, 6.501, 34.618], ["Cu", 5.804, 3.958, 34.618], ["Cu", 5.766, 1.416, 34.618], ["Cu", 8.036, 7.772, 34.618], ["Cu", 7.998, 5.23, 34.618], ["Cu", 7.96, 2.687, 34.618], ["Cu", 7.922, 0.145, 34.618], ["Cu", 10.192, 6.501, 34.618], ["Cu", 7.888, 1.275, 14.848], ["Cu", 8.066, 3.697, 14.588], ["Cu", 8.296, 6.354, 14.892], ["Cu", 5.662, 0.034, 14.924], ["Cu", 5.838, 2.565, 14.53], ["Cu", 6.119, 5.111, 14.84], ["Cu", 5.825, 7.64, 14.93], ["Cu", 3.629, 1.417, 14.685], ["Cu", 3.852, 3.876, 14.759], ["Cu", 3.726, 6.3, 14.867], ["Cu", 1.466, 0.125, 14.805], ["Cu", 1.5, 2.562, 14.762], ["Cu", 1.59, 4.952, 14.748], ["Cu", 10.386, 7.678, 14.864], ["Cu", 7.325, 2.534, 12.577], ["Cu", 7.408, 5.136, 12.681], ["Cu", 7.393, 7.631, 12.809], ["Cu", 5.113, 1.256, 12.633], ["Cu", 5.201, 3.899, 12.621], ["Cu", 5.218, 6.387, 12.773], ["Cu", 2.935, 0.02, 12.722], ["Cu", 2.985, 2.616, 12.649], ["Cu", 3.035, 5.13, 12.69], ["Cu", 3.069, 7.661, 12.745], ["Cu", 0.763, 1.306, 12.7], ["Cu", 9.542, 3.84, 12.617], ["Cu", 9.595, 6.39, 12.735], ["Cu", 7.263, 0.008, 12.762], ["Cu", 6.651, 3.874, 10.595], ["Cu", 6.668, 6.412, 10.653], ["Cu", 4.395, 0.024, 10.628], ["Cu", 4.453, 2.591, 10.607], ["Cu", 4.483, 5.154, 10.616], ["Cu", 4.512, 7.673, 10.647], ["Cu", 2.252, 1.313, 10.634], ["Cu", 2.301, 3.875, 10.598], ["Cu", 2.322, 6.416, 10.635], ["Cu", 0.046, 0.041, 10.651], ["Cu", 8.807, 2.583, 10.592], ["Cu", 8.839, 5.148, 10.613], ["Cu", 8.856, 7.67, 10.664], ["Cu", 6.596, 1.292, 10.6], ["Ta", 7.119, 6.899, 17.152], ["Ta", 4.904, 5.128, 17.123], ["Ta", 2.725, 3.338, 17.079], ["Ta", 0.543, 1.552, 17.102], ["Ta", 9.353, 8.664, 17.142], ["Ta", 3.828, 0.633, 17.106], ["Ta", 3.917, 7.784, 17.133], ["Ta", 1.726, 6.044, 17.112], ["Ta", 8.24, 4.284, 17.061], ["Ta", 6.048, 2.443, 17.043], ["Ta", 8.777, 6.457, 19.433], ["Ta", 6.579, 4.674, 19.396], ["Ta", 4.378, 2.89, 19.361], ["Ta", 2.173, 1.114, 19.385], ["Ta", 2.28, 8.237, 19.423], ["Ta", 5.431, 0.228, 19.415], ["Ta", 5.535, 7.338, 19.438], ["Ta", 3.332, 5.564, 19.419], ["Ta", 1.129, 3.795, 19.379], ["Ta", 7.625, 2.019, 19.371], ["Ta", 1.704, 6.019, 21.741], ["Ta", 8.207, 4.236, 21.697], ["Ta", 6.004, 2.452, 21.675], ["Ta", 3.801, 0.672, 21.701], ["Ta", 3.911, 7.795, 21.74], ["Ta", 9.355, 8.675, 21.726], ["Ta", 7.159, 6.889, 21.761], ["Ta", 4.952, 5.116, 21.731], ["Ta", 2.749, 3.346, 21.692], ["Ta", 0.545, 1.567, 21.69], ["Ta", 3.328, 5.566, 24.024], ["Ta", 1.139, 3.774, 23.976], ["Ta", 7.615, 2.002, 23.963], ["Ta", 5.388, 0.239, 23.987], ["Ta", 5.511, 7.349, 24.035], ["Ta", 2.296, 8.285, 24.045], ["Ta", 8.799, 6.458, 24.083], ["Ta", 6.593, 4.628, 24.024], ["Ta", 4.378, 2.882, 23.986], ["Ta", 2.186, 1.141, 23.998], ["Cu", 6.711, 7.741, 26.336], ["Cu", 6.479, 5.276, 26.479], ["Cu", 6.314, 2.623, 26.184], ["Cu", 6.645, 0.066, 26.244], ["Cu", 8.696, 6.401, 26.605], ["Cu", 8.483, 3.898, 26.21], ["Cu", 8.792, 1.34, 26.219], ["Cu", 2.221, 7.549, 26.493], ["Cu", 2.036, 5.137, 26.3], ["Cu", 2.171, 2.677, 26.258], ["Cu", 4.412, 8.837, 26.337], ["Cu", 4.377, 6.439, 26.367], ["Cu", 4.285, 4.017, 26.333], ["Cu", 4.211, 1.293, 26.232], ["Cu", 3.554, 0.101, 28.406], ["Cu", 5.822, 6.493, 28.482], ["Cu", 5.761, 3.885, 28.412], ["Cu", 5.734, 1.351, 28.325], ["Cu", 8.034, 7.763, 28.488], ["Cu", 7.946, 5.125, 28.51], ["Cu", 7.907, 2.601, 28.314], ["Cu", 7.929, 0.1, 28.413], ["Cu", 10.168, 6.415, 28.544], ["Cu", 1.388, 3.882, 28.375], ["Cu", 1.41, 1.363, 28.372], ["Cu", 3.675, 7.717, 28.487], ["Cu", 3.599, 5.185, 28.432], ["Cu", 3.585, 2.634, 28.37], ["Cu", 2.841, 1.385, 30.476], ["Cu", 5.128, 7.748, 30.517], ["Cu", 5.083, 5.183, 30.49], ["Cu", 5.032, 2.64, 30.47], ["Cu", 5.001, 0.124, 30.493], ["Cu", 7.283, 6.464, 30.517], ["Cu", 7.224, 3.89, 30.498], ["Cu", 7.187, 1.379, 30.457], ["Cu", 9.479, 7.746, 30.521], ["Cu", 9.43, 5.165, 30.523], ["Cu", 9.376, 2.64, 30.456], ["Cu", 0.656, 0.12, 30.497], ["Cu", 2.939, 6.458, 30.528], ["Cu", 2.877, 3.91, 30.47]]}, "run_times": ["r²SCAN relaxation of a bulk crystal, in our DFT code, 2 runs (1 atoms): 5 s each on 8 vCPUs (AMD EPYC).", "r²SCAN relaxation of the bulk crystals on their common plane lattice, in our DFT code (1 atoms): 89 s on 8 vCPUs (AMD EPYC).", "search for the stack's forms with the learned potentials PET-MAD-XS and PET-MAD, 2 runs (180 atoms): 762 to 1,175 s each on 16 vCPUs (AMD EPYC, Intel Xeon).", "r²SCAN relaxation of the stack, in our DFT code, 6 runs (178 to 180 atoms): 23 to 41 s each on one H200.", "r²SCAN single point of a strained bulk crystal, in our DFT code (1 atoms): 66 s on 8 vCPUs (AMD EPYC).", "r²SCAN single point, in our DFT code, 3 runs (70 to 180 atoms): 32 to 129 s each on one H200.", "r²SCAN relaxation of one of the parted halves, in our DFT code, 2 runs (70 to 110 atoms): 9 to 17 s each on one H200.", "PBEsol relaxation of a bulk crystal, in our DFT code (1 atoms): 5 s on 8 vCPUs (AMD EPYC).", "PBEsol single point, in our DFT code, 3 runs (70 to 180 atoms): 21 to 67 s each on one H200.", "RPBE relaxation of a bulk crystal, in our DFT code (1 atoms): 5 s on 8 vCPUs (AMD EPYC).", "RPBE single point, in our DFT code, 3 runs (70 to 180 atoms): 21 to 80 s each on one H200.", "r²SCAN transmission in our DFT code (320 atoms): 173 s on one H200.", "PBEsol transmission in our DFT code (320 atoms): 126 s on one H200.", "LAK transmission in our DFT code (320 atoms): 260 s on one H200."]}